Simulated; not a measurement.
{"formula": "CoRhIr6", "space_group": "P4/mmm", "property": "plasma frequency and Fermi velocity", "method": {"name": "r²SCAN", "program": "The DFT code and BoltzTraP2 26.3.1", "known_error": "In our tests on 28 metals, its plasma frequencies missed the measured ones by 13% in the median and were mostly too high, most of all in the magnets Fe and FeSn, at 1.7 and 2.6 times the measured."}, "notes": ["BoltzTraP2 interpolated the bands from 15616 irreducible k-points. The sums over the Fermi surface are at 300 K, without spin–orbit coupling. The plasma frequency is Drude's, unscreened. All electrons are taken to have one mean free path λ, which isn't calculated. Correlations that make electrons heavier are left out.", "These are the figures of the magnetic order that is given, and can change much with that order.", "The remaining notes are on the crystal's structure and ground state.", "r²SCAN puts the magnetic metals Cr, Fe and Co too low in energy beside many of their compounds, so one that has been made can seem unstable, most of all where that element is among its competing phases.", "r²SCAN can give a metal moments that are too large, or that the real one lacks, and can choose the wrong order."], "values": {"plasma_frequency_eV": 5.48, "rms_fermi_velocity_1e5_m_per_s": 4.48, "resistivity_times_mean_free_path_1e-16_ohm_m2": 8.36, "lowest_plasma_frequency_eV": 5.32, "highest_plasma_frequency_eV": 5.55, "resistivity_times_mean_free_path_along_best_axis_1e-16_ohm_m2": 8.15, "resistivity_times_mean_free_path_along_worst_axis_1e-16_ohm_m2": 8.82}, "structure": {"cell": {"a": 3.812, "c": 7.602}, "sites": [["Co", "1a", 0, 0, 0], ["Rh", "1b", 0, 0, 0.5], ["Ir", "1c", 0.5, 0.5, 0], ["Ir", "1d", 0.5, 0.5, 0.5], ["Ir", "4i", 0, 0.5, 0.2476]], "relaxed_in": "r²SCAN", "starting_structure": "a calculated one from the Alexandria database"}, "ground_state": {"method": "r²SCAN", "program": "dft", "energy_above_hull_meV_per_atom": 27, "magnetic_order": "antiferromagnetic"}, "notes_on_the_results": {"notes": ["The plasma frequency is 5.55 eV in the ab plane and 5.32 along c, with a root mean square of 5.48. On their own k-mesh, these sums have 0.79 states per eV and atom at the Fermi level.", "The resistivity times λ is 8.15 × 10⁻¹⁶ Ω m² in the ab plane and 8.82 along c, with a harmonic mean of 8.36."]}, "run_times": {"this_property": ["r²SCAN single point with band energies, 86 runs (16 atoms, 400 k-points, spin-polarised): from 35 s (bands at 72 k-points) to 94 s (bands at 345 k-points) on 16 vCPUs (AMD EPYC), summing to 94 min.", "BoltzTraP2, band interpolation and Boltzmann transport, 5 runs (16 atoms): from 8 s (28 bands, 72 irreducible k-points) to 78 s (30 bands, 2,754 irreducible k-points) on 4 vCPUs (AMD EPYC), summing to 2.1 min.", "BoltzTraP2, band interpolation and Boltzmann transport, 2 runs (16 atoms, 30 bands): 3.7 min (7,512 irreducible k-points) and 16 min (15,616 irreducible k-points) on 32 vCPUs.", "Together these used 35 vCPU-hours."]}}